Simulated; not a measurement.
{"formula": "Hg2CdS3", "space_group": "Cc", "property": "large polarons", "method": {"name": "r²SCAN+rVV10, by Fröhlich's model and Feynman's solution of it, from the band masses, the Born charges and the vibrations at Γ, with the response to a field in r²SCAN", "program": "dft", "known_error": "In our tests on six simple semiconductors and halides, the electrons' coupling lay within 20% of the value that follows from measurements in five (listed by Devreese, arXiv:cond-mat/0004497) and was half of it in CuCl (whose measured phonon we took from memory), and holes, edges of d or f bands and compounds of Pb, Bi or Po weren't tested."}, "notes": ["Spin–orbit coupling is left out. Where an edge is made of the levels of Hg, other than s levels, it can change that carrier's mass severalfold, and the other values change with the mass.", "Masses are in electron masses, at the polar phonons' energy from each band edge, and α is the Fröhlich coupling. The model leaves out short-range forces, which can trap a carrier whatever its α."], "caution": "Some of these results are doubtful; see the notes after them.", "values": {"electron_frohlich_coupling": 0.299, "electron_polaron_binding_meV": 7.6, "electron_polaron_mass_m_e": 0.048, "hole_frohlich_coupling": 1.07, "hole_polaron_binding_meV": 28, "hole_polaron_mass_m_e": 0.93, "mean_longitudinal_polar_phonon_meV": 25}, "structure": {"cell": {"a": 7.2, "b": 12.468, "c": 7.207, "beta": 109.52}, "sites": [["Hg", "4a", 0.0004, 0.0831, -0.0008], ["Hg", "4a", 0, 0.2507, 0.5], ["Cd", "4a", 0.4993, 0.0834, 0.4988], ["S", "4a", 0.3727, 0.4163, 0.1234], ["S", "4a", 0.3766, 0.0818, 0.1264], ["S", "4a", 0.3762, 0.249, 0.624]], "relaxed_in": "r²SCAN+rVV10", "starting_structure": "a calculated one from the Alexandria database"}, "ground_state": {"method": "r²SCAN+rVV10", "program": "dft", "energy_above_hull_meV_per_atom": 32, "magnetic_order": "none"}, "notes_on_the_results": {"notes": ["ε∞ is 8.57 and ε₀ is 17.0, and 1/ε∞ − 1/ε₀, as a mean over directions, is 0.0580. The longitudinal polar modes that screen most lie between 7 and 34 meV. One mean stands for them only roughly.", "Electrons, at Γ: the conductivity mass is 0.046, and α uses ⟨√m⟩² = 0.046. Summed over the polar modes, α is 0.30, and with a mean phonon of 25 meV the length √(ħ/2mω) is 57.3 Å. The polaron is bound by 7.6 meV, and its mass is 0.048.", "Holes, at Γ: the conductivity mass is 0.77, and α uses ⟨√m⟩² = 0.59, over 3 bands. Summed over the polar modes, α is 1.07, and with a mean phonon of 25 meV the length √(ħ/2mω) is 16.0 Å. The polaron is bound by 27.7 meV, and its mass is 0.93. By direction and band, the masses run from about 0.045 to 2.2 or more, so one mass stands for them only roughly.", "The lowest vibration at Γ, at 19 cm⁻¹, is too near zero to tell whether the crystal would distort.", "With so narrow a calculated gap, ε∞ and a light band's mass can be far off, and the polarons' values with them.", "The remaining notes are on the crystal's structure and ground state.", "In r²SCAN+rVV10, a gap as narrow as this crystal's is often half the real one, or less."]}, "run_times": {"this_property": ["r²SCAN+rVV10 finite-difference Γ-point phonons with their ground state (12 atoms, 135 k-points): 4.9 min on 16 vCPUs (AMD EPYC).", "r²SCAN DFPT permittivity and Born charges with their ground state (12 atoms, 135 k-points, further k-points of its own for the field's response): 2.2 min on 16 vCPUs (AMD EPYC).", "r²SCAN+rVV10 single point with band energies (12 atoms, 84 k-points, bands at 105 k-points): 20 s on 16 vCPUs (AMD EPYC).", "Together these used 2.0 vCPU-hours."]}}